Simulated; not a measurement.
{"formula": "SrCuNiF6", "space_group": "C2", "property": "band gap", "method": {"name": "HSE06, without phonons or spin–orbit coupling", "program": "dft", "known_error": "In our tests on 44 magnetic insulators of 3d metals, HSE06 missed the measured gap, mostly an edge of absorption, by 0.7 eV on average, and was usually too wide."}, "notes": ["Whether the gap is direct is judged in the zone of the magnetic cell, which is twice as large as the crystal's primitive cell and folds its bands.", "Excitations within a partly filled d shell can absorb light far below this gap.", "The remaining notes are on the crystal's structure and ground state.", "r²SCAN+U can choose the wrong magnetic order, or give one to a crystal that really has none."], "structure": {"cell": {"a": 5.41, "b": 8.868, "c": 5.253, "beta": 92.26}, "sites": [["Sr", "2a", 0, 0, 0], ["Cu", "2b", 0, 0.3266, 0.5], ["Ni", "2b", 0, 0.6634, 0.5], ["F", "4c", 0.1348, 0.4877, 0.7098], ["F", "4c", 0.1662, 0.8072, 0.7351], ["F", "4c", 0.1815, 0.1744, 0.6933]], "relaxed_in": "r²SCAN+U (U = 2.4 eV on Ni)", "starting_structure": "a calculated one from the Alexandria database"}, "values": {"band_gap_eV": 4.57, "gap_type": "direct", "least_direct_gap_eV": 4.57, "sizes_of_the_largest_moments_within_atomic_spheres_μB": {"Ni": 1.75, "Cu": 0.83}}, "ground_state": {"method": "r²SCAN+U", "program": "dft", "energy_above_hull_meV_per_atom": 42, "band_gap_eV": 1.3, "magnetic_order": "antiferromagnetic"}, "run_times": {"this_property": ["HSE06 single point (18 atoms, 32 k-points, spin-polarised): 47 s on 16 vCPUs (AMD EPYC)."]}}